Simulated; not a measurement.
{"formula": "CaTaWO6", "space_group": "P4_2nm", "property": "lattice thermal conductivity", "of": {"temperature_K": 600}, "method": {"name": "the phonons' Boltzmann equation with three-phonon, four-phonon and isotope scattering but none by spins, and wave-like tunnelling between branches, on forces from r²SCAN+U", "program": "The DFT code, phono3py 4.13 and FourPhonon 1.3, with our own scripts for the force constants", "known_error": "In our test of r²SCAN near 300 K on 7 crystals with such strongly damped phonons, it was typically a factor of 1.4 from the measured value, and mostly too low. None of those was a metal or a magnet, or held hydrogen."}, "notes": ["The crystal is taken as perfectly ordered, and any mixing of its elements on one kind of site, as in a solid solution, would usually lower the conductivity, and greatly if their masses differ widely.", "The conductivity is a mean over directions, for the perfect lattice as it is at 0 K, whether or not that survives to this temperature.", "The force constants were fitted to the forces in 78 randomly displaced supercells, with Born charges found by perturbation theory with PBEsol+U, on the crystal as relaxed in that, with a U of 6.2 eV on W.", "The forces are those of the ferromagnetic state that was calculated, at 0 K. Heat that the spins carry is left out, and so is their scattering of phonons. That scattering would lower the lattice's part, above all where the spins are disordered. In our test at 300 K, MnF₂, MnO and MnTe, and NiO and Fe₂O₃ with a U, came out at 0.7 to 1.4 times their measured conductivities, but Cr₂O₃ at 3.4 times.", "The strongest bonds set the cubic forces' share, which says little of a loosely held atom.", "The carriers' medians are weighted by the heat that each mode carries, and that of the free path needn't be the product of the other two. These medians follow whichever modes still carry the heat, so more scattering can raise them.", "Branches are counted from the lowest at each wavevector.", "The phonons' mesh has 405 wavevectors, and a listed mode's share of the heat is that of all its equivalent wavevectors together. The modes nearest Γ also stand for the longer waves that the mesh misses, so their shares, and those of the lowest frequencies, depend on the mesh.", "Tunnelling between branches is in the conductivity, and is left out of the shares of the heat and of the medians.", "The heat capacity and the diffusivity too are the vibrations' alone.", "Wavevectors q are in the reciprocal axes of the conventional cell.", "The values leave out spin–orbit coupling.", "The remaining notes are on the crystal's structure and ground state.", "The gap in r²SCAN+U may be too narrow, but a U on Mo or W can also open a gap in a crystal that is really a metal.", "The magnetic orders were compared without spin–orbit coupling, which is strong on W, and can change which is lowest.", "r²SCAN+U can choose the wrong magnetic order, or give one to a crystal that really has none.", "A U can give moments to a compound with one d electron that really has none, as it does the metal SrVO₃, and VO₂, whose ions really pair."], "caution": "Some of these results are doubtful; see the notes after them.", "structure": {"cell": {"a": 4.826, "c": 9.645}, "sites": [["Ca", "2a", 0, 0, 0], ["Ta", "2a", 0, 0, 0.3391], ["W", "2a", 0, 0, 0.6684], ["O", "4c", 0.1754, 0.1754, 0.5031], ["O", "4c", 0.2176, 0.2176, 0.8145], ["O", "4c", 0.2226, 0.2226, 0.1936]], "relaxed_in": "r²SCAN+U (U = 3 eV on W)", "starting_structure": "a calculated one from the Alexandria database"}, "values": {"conductivity_W_per_m_K": 3.4, "conductivity_by_axis_W_per_m_K": {"a": 3.6, "b": 3.6, "c": 3.0}, "isotopically_pure_conductivity_W_per_m_K": 3.4, "conductivity_in_100_nm_grains_W_per_m_K": 2.8, "conductivity_by_axis_within_one_100_nm_grain_W_per_m_K": {"a": 3.1, "b": 3.1, "c": 2.4}, "frequency_below_which_heat_is_carried_in_100_nm_grains_cm-1": {"50%": 74, "90%": 259}, "percent_of_heat_by_the_lowest_three_branches_in_100_nm_grains": 58, "lattice_thermal_diffusivity_mm2_per_s": 1.1, "isochoric_heat_capacity_MJ_per_m3_K": 3.07, "heat_carriers": {"median_free_path_nm": 15, "median_speed_km_per_s": 2.9, "median_lifetime_ps": 4.1, "percent_of_heat_capacity_that_carries_half_the_heat": 0.79}, "frequency_below_which_heat_is_carried_cm-1": {"50%": 61, "90%": 209}, "percent_of_heat_by_frequency_cm-1": {"0 to 50": 38, "50 to 100": 35, "100 to 150": 12, "150 to 200": 3, "200 to 250": 2, "250 to 300": 2, "300 to 350": 2, "over 350": 5}, "percent_of_heat_by_branch": {"1": 25, "2": 21, "3": 19, "4": 7, "5": 5, "6": 2, "7 to 54": 21}, "modes_that_carry_the_most_heat": [{"branch": 1, "at": "q = (1/9, 0, 1/5)", "equivalent_wavevectors": 8, "frequency_cm-1": 34, "speed_km_per_s": 3.1, "lifetime_ps": 24, "percent_of_heat": 5.0}, {"branch": 3, "at": "q = (1/9, 0, 1/5)", "equivalent_wavevectors": 8, "frequency_cm-1": 61, "speed_km_per_s": 5.5, "lifetime_ps": 7.5, "percent_of_heat": 4.9}, {"branch": 1, "at": "q = (1/9, 0, 0)", "equivalent_wavevectors": 4, "frequency_cm-1": 22, "speed_km_per_s": 2.7, "lifetime_ps": 44, "percent_of_heat": 4.3}, {"branch": 3, "at": "q = (1/9, 0, 0)", "equivalent_wavevectors": 4, "frequency_cm-1": 44, "speed_km_per_s": 5.5, "lifetime_ps": 10, "percent_of_heat": 4.0}, {"branch": 2, "at": "q = (1/9, 0, 1/5)", "equivalent_wavevectors": 8, "frequency_cm-1": 42, "speed_km_per_s": 4.3, "lifetime_ps": 8.8, "percent_of_heat": 3.6}, {"branch": 2, "at": "q = (1/9, 1/9, 1/5)", "equivalent_wavevectors": 8, "frequency_cm-1": 47, "speed_km_per_s": 3.8, "lifetime_ps": 11, "percent_of_heat": 3.0}, {"branch": 3, "at": "q = (0, 0, 1/5)", "equivalent_wavevectors": 2, "frequency_cm-1": 46, "speed_km_per_s": 6.5, "lifetime_ps": 13, "percent_of_heat": 3.0}, {"branch": 2, "at": "q = (1/9, 0, 0)", "equivalent_wavevectors": 4, "frequency_cm-1": 38, "speed_km_per_s": 4.9, "lifetime_ps": 8.7, "percent_of_heat": 2.7}], "heat_capacity_weighted_anharmonic_linewidth_percent_of_frequency": 5.8, "cubic_forces_at_classical_thermal_displacements_percent_of_harmonic": 20, "four_phonon_percent_of_heat_carrying_phonons_scattering": 13, "tunnelling_percent_of_conductivity": 21}, "ground_state": {"method": "r²SCAN+U", "program": "dft", "energy_above_hull_meV_per_atom": 93, "magnetic_order": "ferromagnetic"}, "notes_on_the_results": {"notes": ["The conductivity would be 12% higher without four-phonon scattering, and 1% lower in the relaxation-time approximation.", "Our own correction for the longest sound waves, which phono3py's mesh samples poorly, gives 12% of the conductivity.", "The grains' walls are taken to scatter every phonon. The conductivity in grains includes 0.72 W/(m K) of tunnelling, which was calculated again with the walls' scattering added to the modes' widths. The values by axis within one grain include tunnelling.", "Tunnelling isn't calculated again for the mean values without four-phonon scattering and with one isotope of each element, but is held at 0.72 W/(m K).", "By the fitted force constants, the lowest optical mode at Γ is 70 cm⁻¹, moving the atoms mostly perpendicular to c, with 56% of its kinetic energy on Ta and 38% on W; and the lowest mode of the waves that double the cell, at Z, is 37 cm⁻¹, moving the atoms mostly perpendicular to c, with 37% of its kinetic energy on Ta, 35% on W, 15% on O and 13% on Ca. Under 40 cm⁻¹ the fit can be off by tens of cm⁻¹, and can hide a weak instability. A mode can be low because its atoms are heavy, so these shares needn't show which atom is held most loosely.", "At 600 K its phonons are strongly damped. Heat then also shifts their frequencies, which is left out, and can change the value by a third or more.", "A separate calculation of its harmonic spectrum, by frozen waves, found no imaginary mode at its own wavevectors.", "The remaining notes are on the crystal's structure and ground state.", "The lowest calculated mixture of competing phases rests on the fitted energy of W, with which that metal's compounds are usually off by 0.1 eV for each of its atoms, and seldom by over 0.3. Alloys and other metal-rich compounds of W are left out in r²SCAN+U, and one of them might lower the mixture."]}, "run_times": {"this_property": ["Drawing of randomly displaced supercells: 2 s on 4 vCPUs (AMD EPYC).", "r²SCAN+U single point, 82 runs (spin-polarised): from 21 s (54 atoms, 12 k-points) to 2.8 min (90 atoms, 3×3×3 k-mesh) on 16 vCPUs (AMD EPYC), summing to 67 min.", "PBEsol+U single point, 5 runs (18 atoms, spin-polarised): from 7 s (32 k-points, light settings) to 31 s (192 k-points) on 4 vCPUs (AMD EPYC), summing to 79 s.", "PBEsol+U search for the lowest filling of the orbitals, 2 runs (18 atoms, 18 k-points, spin-polarised, light settings): 10 to 65 s each on 4 vCPUs (AMD EPYC).", "PBEsol+U relaxation (18 atoms, 75 k-points, spin-polarised, 7 steps): 15 s on 16 vCPUs (AMD EPYC).", "PBEsol+U single point with band energies, 2 runs (18 atoms, 192 k-points, spin-polarised): 17 s (bands at 22 k-points) and 22 s (bands at 46 k-points) on 16 vCPUs (AMD EPYC).", "PBEsol+U DFPT permittivity and Born charges with their ground state (18 atoms, 64 k-points, further k-points of its own for the field's response, spin-polarised): 37 s on 16 vCPUs (AMD EPYC).", "phono3py and FourPhonon, phonon Boltzmann transport with three-phonon scattering and randomly sampled four-phonon processes, after a fit of force constants to given forces (18 atoms, 405 three-phonon q-points): 3.2 min on 16 vCPUs (AMD EPYC).", "Together these used 19 vCPU-hours."]}}